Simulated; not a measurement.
{"formula": "La3AgGa3", "space_group": "C2/m", "property": "Bader charges", "method": {"name": "r²SCAN, with Bader's analysis of the density", "program": "our DFT code", "known_error": "In our tests on over 100 crystals, our DFT code's and VASP's mean charges of an element differed by 0.01 e in the median, and by about 0.3 e at most, in perchlorates, where our DFT code's match a calculation with all the electrons."}, "notes": ["Sites are numbered by element in the order of the structure's list, and are given only where an element's atoms differ by 0.05 e or more.", "A Bader charge is not an oxidation state: in a salt it's usually smaller, and in an alloy it also counts how the atoms share the space.", "Our own script averages the atoms' charges, and gives any maximum of the density on a bond between two like atoms of a non-metal or metalloid to those atoms.", "Electrons between the atoms, as in an electride, count as an atom's unless the density has a maximum there."], "structure": {"cell": {"a": 11.081, "b": 4.662, "c": 15.251, "beta": 110.85}, "sites": [["La", "4i", 0.0183, 0, 0.2716], ["La", "4i", 0.1795, 0, 0.5745], ["La", "4i", 0.3279, 0, 0.8844], ["Ag", "4i", 0.3679, 0, 0.1097], ["Ga", "4i", 0.0775, 0, 0.9562], ["Ga", "4i", 0.3119, 0, 0.2753], ["Ga", "4i", 0.4727, 0, 0.5764]], "relaxed_in": "r²SCAN", "starting_structure": "a calculated one from the Alexandria database"}, "values": {"mean_charges_e": {"La": 1.33, "Ag": -0.85, "Ga": -1.05}, "charges_of_unlike_sites_e": {"La1": 1.31, "La2": 1.26, "La3": 1.43, "Ga1": -0.63, "Ga2": -1.26, "Ga3": -1.26}, "mean_basin_volumes_Å3": {"La": 25.7, "Ag": 25.0, "Ga": 27.3}}, "ground_state": {"method": "r²SCAN", "program": "our DFT code", "energy_above_hull_meV_per_atom": 23, "magnetic_order": "none"}, "run_times": {"this_property": ["Our DFT code, r²SCAN single point with Bader charges (14 atoms, 288 k-points): 43 s on 16 vCPUs (Intel Xeon)."]}}